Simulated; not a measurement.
{"formula": "K3Tl4I8", "space_group": "C2/m", "property": "relaxed structure and formation energy", "method": {"name": "r²SCAN+rVV10", "program": "our DFT code"}, "notes": ["The values with spin–orbit coupling rest on a further run, with no atom moved and the spins started along c. All the others leave it out. In our tests on six compounds, our DFT code and VASP differed by 0.01 eV per atom on average in the coupling's effect on the formation energy.", "The hull is built from a list of measured and predicted phases of these elements, in the same method. Most of those were relaxed by a learned potential and then loosely by DFT, which in a few left the potential's cell as it was.", "Without spin–orbit coupling, which lowers free atoms of Tl, Pb, Bi and Po, the cohesive energy is too high.", "A label such as K1 counts that element's sites, in the structure's order.", "The formation energy is relative to bcc K, hcp Tl and solid I₂.", "Our list of phases has no other structure of this formula, so none was compared.", "Without a U, r²SCAN+rVV10 can turn an insulating oxide or halide with moments into a metal.", "r²SCAN+rVV10 can give a metal moments that are too large, or that the real one lacks, and can choose the wrong order."], "caution": "Some of these results are doubtful; see the notes after them.", "structure": {"cell": {"a": 13.88, "b": 13.87, "c": 9.787, "beta": 134.83}, "sites": [["K", "2a", 0, 0, 0], ["K", "4e", 0.25, 0.25, 0], ["Tl", "2b", 0, 0.5, 0], ["Tl", "2d", 0, 0.5, 0.5], ["Tl", "4f", 0.25, 0.25, 0.5], ["I", "4g", 0, 0.2493, 0], ["I", "4h", 0, 0.2658, 0.5], ["I", "4i", 0.2651, 0, 0.4993], ["I", "4i", 0.2669, 0, 0.0341]], "relaxed_in": "r²SCAN+rVV10", "before_relaxation": {"source": "a calculated one from the Alexandria database", "space_group": "C2/m", "cell": {"a": 14.191, "b": 14.195, "c": 10.02, "beta": 134.89}, "sites": [["K", "2a", 0, 0, 0], ["K", "4e", 0.25, 0.25, 0], ["Tl", "2b", 0, 0.5, 0], ["Tl", "2d", 0, 0.5, 0.5], ["Tl", "4f", 0.25, 0.25, 0.5], ["I", "4g", 0, 0.2498, 0], ["I", "4h", 0, 0.2684, 0.5], ["I", "4i", 0.2679, 0, 0.5001], ["I", "4i", 0.2692, 0, 0.0379]]}}, "values": {"formation_energy_eV_per_atom": -1.014, "energy_above_hull_meV_per_atom": 53, "cohesive_energy_eV_per_atom": 2.6, "band_gap_eV": 0.0, "states_at_fermi_level_per_eV_per_atom": 0.13, "unenhanced_sommerfeld_coefficient_mJ_per_K2_per_mol_of_atoms": 0.31, "density_g_per_cm3": 4.85, "volume_Å3_per_atom": 44.54, "magnetic_order": "antiferromagnetic", "kind_of_order_is_decided_in_this_method": true, "net_moment_μB_per_formula_unit": 0.0, "formation_energy_with_spin_orbit_eV_per_atom": -0.967, "band_gap_with_spin_orbit_eV": 0.0, "states_at_fermi_level_with_spin_orbit_per_eV_per_atom": 0.16, "dimensions_of_bonding": 3, "is_polar": false, "nearest_neighbours_Å": {"Tl–I": 3.23, "K–I": 3.46}, "neighbours": {"K1 and K2": "6 I at 3.46 to 3.48 Å [KI₆ octahedron, angles 82 to 98°]", "Tl1 and Tl3": "6 I at 3.47 to 3.48 Å [TlI₆ octahedron, angles 83 to 97°]", "Tl2": "6 I (2 at 3.23, 2 at 3.25 and 2 at 3.26 Å) [TlI₆ octahedron]", "I1": "3 K (1 at 3.46 and 2 at 3.47 Å) and 3 Tl (2 at 3.47 and 1 at 3.48 Å)", "I2": "3 Tl (1 at 3.25 and 2 at 3.48 Å) and 2 K at 3.48 Å", "I3": "4 Tl (1 at 3.26, 2 at 3.47 and 1 at 3.48 Å) and 1 K at 3.47 Å", "I4": "2 Tl at 3.23 and 3.48 Å and 3 K at 3.48 Å"}, "lowest_mixture_of_other_formulas": [{"formula": "TlI", "space_group": "Cmcm", "share_of_atoms": 0.467, "formation_energy_eV_per_atom": -0.724, "structure_is_from": "the Materials Project"}, {"formula": "KI", "space_group": "Fm-3m", "share_of_atoms": 0.4, "formation_energy_eV_per_atom": -1.693, "structure_is_from": "the Materials Project"}, {"formula": "TlI3", "space_group": "Pnma", "share_of_atoms": 0.133, "formation_energy_eV_per_atom": -0.383, "structure_is_from": "the Materials Project"}], "energy_above_that_mixture_meV_per_atom": 53}, "notes_on_the_results": {"notes": ["DFT reaches this structure both by itself and after a learned potential has taken the relaxation's first steps. No distortion of lower symmetry was looked for, except any that an order of spins or orbitals brings, so the crystal may be unstable against one.", "The states at the Fermi level are averaged over about 0.1 eV. Its bands overlap so little that this average may be what gives it most of them, so they and the Sommerfeld coefficient are only rough.", "Through their 6 I, Tl1 and Tl2 each share edges with 6 Tl. Through its 6 I, Tl3 shares edges with 4 Tl, and corners with 6 Tl (Tl–I–Tl 173 to 180°). That count leaves out K.", "It has no gap, as the valence and conduction bands overlap, by at least 0.03 eV.", "With spin–orbit coupling it has no gap, as the valence and conduction bands overlap by at least 0.04 eV. Without it there is none, as they overlap by at least 0.03 eV. The two overlaps come from different k-points, so a change in them needn't all be the coupling's."], "on_the_method": {"known_error": "On compounds with a large volume per atom in our tests, it missed measured formation enthalpies by 0.06 eV per atom and volumes by 1.7% on average. Its competing phases and elements may have used any of our builds. Put on one zero, their energies agreed within 0.13 meV per atom in nine of ten, but about one magnetic run in fifty ended in another state."}}, "run_times": {"relaxation_and_ground_state": ["The learned potential PET-MAD, first guess at the structure, which DFT may not use (15 atoms): 11 s on 4 vCPUs (Intel Xeon).", "Our DFT code, r²SCAN+rVV10 single point, 12 runs (spin-polarised): from 7 s (15 atoms, 3×3×3 k-mesh, light settings) to 60 s (30 atoms, 24 k-points, light settings) on 16 vCPUs, summing to 4.7 min.", "Our DFT code, r²SCAN+rVV10 single point (15 atoms, 3×3×3 k-mesh, light settings): 26 s on 4 vCPUs (Intel Xeon).", "Our DFT code, r²SCAN+rVV10 relaxation, 5 runs (spin-polarised): from 21 s (15 atoms, 3×3×3 k-mesh, 5 steps) to 2.5 min (15 atoms, 4×4×4 k-mesh, 11 steps) on 16 vCPUs (Intel Xeon), summing to 6.9 min.", "Our DFT code, r²SCAN+rVV10 single point with band energies, 2 runs (30 atoms, 72 k-points, spin-polarised): 1.7 min (bands at 20 k-points) and 2.5 min (bands at 88 k-points) on 16 vCPUs (Intel Xeon).", "Our DFT code, r²SCAN+rVV10 single point with density of states (30 atoms, 3×3×3 k-mesh, 6×6×6 k-mesh for the density of states, spin-polarised): 1.7 min on 16 vCPUs (Intel Xeon).", "Our DFT code, r²SCAN+rVV10+SOC single point with density of states (30 atoms, 3×3×3 k-mesh, 6×6×6 k-mesh for the density of states): 7.0 min on 16 vCPUs (Intel Xeon).", "Our DFT code, r²SCAN+rVV10+SOC single point with band energies (30 atoms, 3×3×3 k-mesh, bands at 14 k-points): 6.6 min on 16 vCPUs (Intel Xeon).", "Together these used 8.3 vCPU-hours."]}}